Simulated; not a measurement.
{"formula": "KNpGeBr6", "space_group": "P-31c", "property": "magnetic ground state among collinear orders", "method": {"name": "r²SCAN+rVV10", "program": "dft", "known_error": "On compounds of Ce, Yb and the actinides in our tests, it told rightly whether a magnet has a net moment or is an antiferromagnet in 29 of 41, and gave moments to 30 of 43 that have no magnetic order."}, "notes": ["The moments are spins alone, and a site's is that within a sphere whose radius is about 0.4 of its atom's shortest bond.", "The values with spin–orbit coupling rest on a further run, with no atom moved and the spins started along c. All the others leave it out. A small change in an actinide's spin doesn't show that the coupling matters little.", "A partly filled 5f shell has several states in r²SCAN, and a calculation can end in one that is up to 0.1 eV per atom above the lowest, with another gap and another ranking of the magnetic orders.", "The moments on neptunium are the spins alone, without the orbital moment, which opposes the spin and is usually as large or larger. The real moments on neptunium, and their order, may be quite different, or they may vanish.", "This is the lowest state found from six collinear starts.", "r²SCAN puts the filled 5f levels of neptunium too high and the empty ones too low, so the real gap may be much wider than r²SCAN's, as it was by 1.5 to 2 eV in our tests of three dioxides."], "caution": "Some of these results are doubtful; see the notes after them.", "values": {"magnetic_order": "ferromagnetic", "kind_of_order_is_decided_in_this_method": false, "net_moment_μB_per_formula_unit": 4.0, "magnetisation_T": 0.15, "site_moments_μB": {"Np": 3.76}, "with_spin_orbit": {"sizes_of_spin_moments_μB": {"Np": 3.62}, "net_spin_moment_μB_per_formula_unit": 3.88}, "without_it_on_the_same_k_points": {"sizes_of_spin_moments_μB": {"Np": 3.76}, "net_spin_moment_μB_per_formula_unit": 4.0}}, "structure": {"cell": {"a": 7.325, "c": 13.72}, "sites": [["K", "2b", 0, 0, 0], ["Np", "2c", "1/3", "2/3", 0.25], ["Ge", "2d", "2/3", "1/3", 0.25], ["Br", "12i", 0.0093, 0.3731, 0.6298]], "relaxed_in": "r²SCAN+rVV10", "starting_structure": "a calculated one from the Alexandria database"}, "ground_state": {"method": "r²SCAN+rVV10", "program": "dft", "energy_above_hull_meV_per_atom": 55}, "notes_on_the_results": {"notes": ["The magnetic order is undecided, since the lowest states are too close to rank with confidence. One of them has opposed spins and no net moment, and the values are for another. The spins lie 7.3 Å or more apart and hardly couple, so they would be paramagnetic at all but the lowest temperatures."]}}